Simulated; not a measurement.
{"formula": "Zr2Cr3Ru", "space_group": "Cmcm", "property": "plasma frequency and Fermi velocity", "method": {"name": "r²SCAN", "program": "The DFT code and BoltzTraP2 26.3.1", "known_error": "In our tests on 28 metals, its plasma frequencies missed the measured ones by 13% in the median and were mostly too high, most of all in the magnets Fe and FeSn, at 1.7 and 2.6 times the measured."}, "notes": ["BoltzTraP2 interpolated the bands from 1281 irreducible k-points. The sums over the Fermi surface are at 300 K, without spin–orbit coupling. The plasma frequency is Drude's, unscreened. All electrons are taken to have one mean free path λ, which isn't calculated. Correlations that make electrons heavier are left out.", "These are the figures of the magnetic order that is given, and can change much with that order.", "The remaining notes are on the crystal's structure and ground state.", "r²SCAN puts the magnetic metals Cr, Fe and Co too low in energy beside many of their compounds, so one that has been made can seem unstable, most of all where that element is among its competing phases.", "r²SCAN can give a metal moments that are too large, or that the real one lacks, and can choose the wrong order."], "caution": "The crystal's structure or ground state is in some doubt; see the notes after the results.", "structure": {"cell": {"a": 5.356, "b": 8.4, "c": 8.698}, "sites": [["Zr", "8f", 0, 0.3314, 0.0639], ["Cr", "4c", 0, 0.8274, 0.25], ["Cr", "8g", 0.2473, 0.5847, 0.25], ["Ru", "4a", 0, 0, 0]], "relaxed_in": "r²SCAN", "starting_structure": "a guess, made by putting other elements into another crystal's structure, and relaxing or resizing it with learned potentials"}, "values": {"plasma_frequency_eV": 2.33, "rms_fermi_velocity_1e5_m_per_s": 2.28, "resistivity_times_mean_free_path_1e-16_ohm_m2": 21.9, "lowest_plasma_frequency_eV": 2.17, "highest_plasma_frequency_eV": 2.52, "resistivity_times_mean_free_path_along_best_axis_1e-16_ohm_m2": 18.5, "resistivity_times_mean_free_path_along_worst_axis_1e-16_ohm_m2": 24.4, "spin_polarisation_of_current_percent": -21}, "ground_state": {"method": "r²SCAN", "program": "dft", "energy_above_hull_meV_per_atom": 145, "magnetic_order": "ferrimagnetic"}, "notes_on_the_results": {"notes": ["The plasma frequency is 2.52 eV along a, 2.28 along b and 2.17 along c, with a root mean square of 2.33.", "The resistivity times λ is 18.5 × 10⁻¹⁶ Ω m² along a, 23.9 along c and 24.4 along b, with a harmonic mean of 21.9.", "The mean plasma frequency is 1.46 eV for the majority spin and 1.81 eV for the minority spin, which add in squares. In these sums the two spins have 0.21 and 0.44 states per eV and atom, with root-mean-square velocities of 2.50 and 2.16 × 10⁵ m/s. With one relaxation time, the current's spin polarisation is 21%, in favour of the minority spin.", "The remaining notes are on the crystal's structure and ground state.", "The crystal's relaxation began in space group P6_3/mmc with 12 atoms in the primitive cell, and didn't keep that symmetry.", "A non-collinear magnetic order, of which none was calculated, is likely to be lower."]}, "run_times": {"this_property": ["r²SCAN single point with band energies, 9 runs (12 atoms, 500 k-points, spin-polarised): from 22 s (bands at 78 k-points) to 53 s (bands at 427 k-points) on 16 vCPUs (AMD EPYC), summing to 6.3 min.", "BoltzTraP2, band interpolation and Boltzmann transport, 4 runs (12 atoms, 19 bands): from 6 s (78 irreducible k-points) to 14 s (1,281 irreducible k-points) on 4 vCPUs (Intel Xeon), summing to 33 s.", "Together these used 1.7 vCPU-hours."]}}